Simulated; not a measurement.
{"formula": "ScPd", "space_group": "Pm-3m", "property": "surface energy and work function", "of": {"face": "(1 0 0)", "terminations": ["Sc, with Pd at 1.65 Å beneath it as cut", "Pd, with Sc at 1.65 Å beneath it as cut"]}, "method": {"name": "r²SCAN on a slab", "program": "dft", "known_error": "In our r²SCAN tests, work functions were 0.2 eV too low on average and up to 0.7 (37 faces of 16 crystals), and five elements' mean surface energies within 21% of measurement; compounds' are untested."}, "notes": ["The surface stress is rough: in our test on one face of a metal, it went from 0.8 to 1.9 N/m with the mesh and the thickness.", "The cut breaks 36.9 Sc–Pd (2.85 Å), 9.2 Pd–Pd (3.29 Å) and 9.2 Sc–Sc (3.29 Å) bonds per nm², for the two new faces together.", "The slab's two sides differ, so its energy and stress are their means, and any pair of numbers is in the order of the terminations.", "The slab is bare and stoichiometric. A learned potential (PET-OMat) chose its cut and starting positions, from which r²SCAN relaxed it, with its middle held. A reconstruction may have been missed, and no other thickness was tried."], "caution": "The crystal's structure or ground state is in some doubt; see the notes after the results.", "structure": {"cell": {"a": 3.294}, "sites": [["Sc", "1a", 0, 0, 0], ["Pd", "1b", 0.5, 0.5, 0.5]], "relaxed_in": "r²SCAN", "starting_structure": "a measured one from the Crystallography Open Database", "slab": {"atoms": 10, "thickness_A": 16.5, "surface_cell": {"a": 3.29, "b": 3.29, "gamma": 90.0}}}, "values": {"mean_surface_energy_J_per_m2": 1.72, "work_function_eV": [3.6, 4.51], "mean_tensile_surface_stress_averaged_over_directions_N_per_m": 0.8, "outer_atoms_move_out_from_slab_middle_A": [{"Sc": -0.07}, {"Pd": -0.25}]}, "ground_state": {"method": "r²SCAN", "program": "dft", "energy_above_hull_meV_per_atom": 0, "magnetic_order": "none"}, "notes_on_the_results": {"notes": ["Another cut of this face gives 1.67 J/m².", "The remaining notes are on the crystal's structure and ground state.", "Learned potentials relaxed some other structures of this formula and put them higher, and DFT didn't calculate them, so one may still be lower."]}, "run_times": {"this_property": ["The learned potential PET-OMat, first guess at the structure, which DFT may not use (2 atoms): 8 s on 4 vCPUs (AMD EPYC).", "The learned potential PET-OMat, screening and relaxations of candidate slabs, 3 runs (at most 112 atoms): from 18 s (1 face) to 31 s (7 faces) on 16 vCPUs, summing to 70 s.", "r²SCAN relaxation in a fixed cell (14 atoms, 88 k-points, cell with vacuum, 4 steps): 61 s on 4 vCPUs (Intel Xeon).", "r²SCAN single point, 3 runs: from 21 s (2 atoms, 5,712 k-points) to 69 s (14 atoms, 204 k-points, cell with vacuum) on 4 vCPUs (Intel Xeon 6975P-C), summing to 2.1 min.", "r²SCAN relaxation in a fixed cell, 4 runs (cell with vacuum, 4 steps): from 10 s (10 atoms, 121 k-points) to 31 s (32 atoms, 40 k-points) on 16 vCPUs, summing to 81 s.", "r²SCAN single point, 4 runs: from 13 s (2 atoms, 5,780 k-points) to 46 s (10 atoms, 289 k-points, cell with vacuum) on 4 vCPUs (Intel Xeon), summing to 1.8 min.", "r²SCAN single point, 3 runs (cell with vacuum): from 9 s (16 atoms, 144 k-points) to 49 s (32 atoms, 84 k-points) on 16 vCPUs (AMD EPYC), summing to 73 s.", "Together these used 80 vCPU-minutes.", "These runs were for 5 cuts of its faces together."]}}